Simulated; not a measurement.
{"material": "amorphous Al₃₇Sr₃₀B₂₇Si₆ oxide", "family": "silicate glasses and oxynitrides", "design": {"base": "Al", "second": "Sr", "second_percent": 30, "third": "B", "third_percent": 27, "fourth": "Si", "fourth_percent": 6, "nitrogen": 0}, "nominal_atomic_percent": {"Al": 15.55, "B": 11.34, "O": 57.98, "Si": 2.52, "Sr": 12.61}, "method": "One cell of this glass, which learned potentials quenched from the melt and DFT then relaxed. One cell's values scatter about the glass's. Springs kept the hot anions from pairing. So fast a quench leaves more disorder than a real glass has, and the composition may really crystallise or unmix. VASP then calculated the cells in r²SCAN+rVV10 at one k-point, without spin. A cell counts as relaxed if no force is over 0.15 eV/Å. A learned potential proposes how the ions follow a strain or a field, and directions in which it slides are pinned. That can leave one cell's modulus a fifth too high. The moduli are Voigt's averages, an upper bound. Neighbours are counted within 1.32 times the cation's usual distance to its three nearest anions, and their means are over the cations. The mean bond length averages each kind of bond's median. The formation energy is from the elements' crystals and molecules, whose runs had their own cutoff and k-meshes, with no correction. The electrons' responses are plain r²SCAN's. The spectrum is of independent electrons on a finer mesh, with the empty bands raised by HSE06's shift. Tauc's line is fitted where α is 30,000 to 200,000 per cm, and no gap is given where it ends well below the cells' lowest transitions. The index is at 633 nm, from ε∞ in a finite field, with that spectrum's dispersion.", "check_against_measurements": {"summary": "Against measurements on dense films and bulk glasses of oxides and oxynitrides, this method's mean error, and its root-mean-square error in a change, were: density 1% low and 5% (45 cases); Young's modulus 18% low and 21% (29 cases); index 1% high and 3% (34 cases); dielectric constant κ 3% low and 37% (76 cases); Tauc gap 13% low and 23% (31 cases, and 1 with no value). Over amorphous materials of all sorts, they were 1% high and 2% for 50 bond lengths, and 1% high and 13% for 53 coordination numbers. No formation energy or thermal conductivity was compared.", "properties": {"density": {"bar": "met", "least_change_taken_as_resolved": "12%"}, "Young's modulus": {"bar": "missed, with an error in a change of 21% (23% among films), against a bar of 11% and 64% for predicting no change", "least_change_taken_as_resolved": "26%"}, "refractive index": {"bar": "missed, with an error in a change of 4.1% among films, against a bar of 3.5% and 19% for predicting no change", "least_change_taken_as_resolved": "7%"}, "dielectric constant κ": {"bar": "missed, with an error in a change of 37% (45% among films), against a bar of 15% and 90% for predicting no change", "least_change_taken_as_resolved": "57%"}, "Tauc gap": {"bar": "missed, with an error in a change of 23%, against a bar of 9% and 39% for predicting no change", "least_change_taken_as_resolved": "26%"}, "mean bond length": {"bar": "missed, with an error in a change of 2.7% among films, against a bar of 2% and 22% for predicting no change", "least_change_taken_as_resolved": "4%"}, "mean coordination number": {"bar": "missed, with an error in a change of 13% (15% among films), against a bar of 10% and 69% for predicting no change", "least_change_taken_as_resolved": "17%"}}}, "atoms_in_the_cell": {"Al": 15, "B": 11, "O": 58, "Si": 3, "Sr": 13}, "density_g_per_cm3": 3.34, "youngs_modulus_gpa": 71.84, "mean_coordination": 4.786, "mean_bond_length_angstrom": 2.058, "formation_energy_ev_per_atom": -3.102, "static_dielectric_constant": 8.067, "refractive_index": 1.63, "tauc_gap_ev": 5.868, "bulk_modulus_gpa": 67.134, "shear_modulus_gpa": 27.178, "electronic_dielectric_constant": 2.615, "hse06_gap_between_levels_at_gamma_ev": 5.283, "failures": [], "structure_from_the_learned_potential": {"cubic_cell_side_angstrom": 11.002, "positions_angstrom": {"Al": [[9.834, 2.846, 0.127], [5.724, 3.324, 9.349], [5.443, 1.031, 0.163], [9.535, 5.754, 5.921], [7.886, 8.645, 5.863], [1.386, 7.986, 10.98], [6.586, 6.07, 10.253], [8.199, 1.56, 1.863], [4.151, 3.606, 1.394], [8.745, 9.636, 3.312], [0.181, 4.824, 3.741], [2.008, 0.566, 7.307], [4.076, 9.676, 10.71], [4.839, 7.041, 1.83], [1.029, 5.126, 10.343]], "B": [[1.356, 5.448, 5.922], [6.139, 2.189, 2.733], [4.061, 2.59, 7.054], [10.538, 7.548, 2.223], [7.984, 1.271, 9.82], [2.879, 5.895, 2.609], [8.413, 1.259, 7.296], [10.515, 7.173, 9.149], [1.688, 10.674, 4.779], [6.267, 8.451, 3.921], [3.24, 9.149, 8.07]], "O": [[0.278, 1.791, 0.654], [4.864, 2.851, 10.989], [8.833, 3.177, 1.518], [0.263, 8.213, 9.614], [2.51, 2.994, 1.452], [7.723, 9.195, 7.51], [1.971, 5.132, 3.217], [2.101, 6.426, 10.803], [6.686, 1.729, 9.896], [9.337, 8.229, 2.408], [0.524, 8.192, 1.518], [6.399, 1.261, 1.676], [4.518, 2.428, 8.352], [10.78, 5.889, 9.39], [3.121, 7.217, 2.766], [1.911, 4.099, 9.284], [6.35, 6.452, 0.968], [9.616, 3.302, 9.467], [9.054, 0.223, 2.625], [9.131, 9.637, 5.017], [3.976, 5.324, 1.85], [9.474, 7.512, 8.284], [5.746, 10.442, 10.38], [8.604, 0.865, 8.672], [4.073, 8.77, 9.091], [6.917, 7.584, 9.417], [7.253, 2.384, 3.462], [3.336, 10.49, 7.656], [4.968, 2.88, 2.799], [6.189, 8.729, 5.275], [0.208, 4.211, 0.624], [7.162, 3.663, 8.304], [8.445, 7.037, 5.625], [0.983, 0.891, 8.632], [8.722, 1.196, 0.001], [9.436, 1.873, 6.645], [10.607, 6.251, 2.682], [2.005, 9.365, 4.618], [8.141, 5.287, 10.079], [0.343, 3.136, 3.043], [2.767, 2.072, 6.776], [0.269, 6.346, 6.011], [1.861, 0.645, 3.854], [2.494, 8.262, 7.386], [8.716, 9.352, 10.014], [2.622, 5.71, 6.249], [7.017, 9.267, 3.119], [9.5, 4.678, 4.504], [0.995, 0.032, 5.963], [0.958, 4.219, 5.389], [9.192, 4.8, 7.365], [4.749, 3.154, 6.057], [2.232, 9.489, 10.888], [7.22, 1.084, 6.707], [4.588, 8.57, 1.007], [5.599, 7.36, 3.45], [5.323, 5.067, 9.596], [3.832, 0.359, 0.545]], "Si": [[0.91, 3.023, 1.543], [8.544, 4.366, 8.808], [8.193, 8.411, 8.848]], "Sr": [[2.601, 1.926, 10.093], [2.609, 9.816, 2.25], [0.283, 3.18, 7.662], [10.695, 10.65, 10.275], [7.19, 3.3, 5.843], [7.075, 8.936, 0.671], [2.904, 2.958, 4.398], [3.36, 6.121, 8.646], [8.27, 5.404, 2.403], [5.828, 10.72, 8.0], [3.636, 7.655, 5.198], [10.278, 1.356, 4.476], [0.168, 8.713, 6.494]]}}, "structure_relaxed_by_dft": {"cubic_cell_side_angstrom": 10.997, "positions_angstrom": {"Al": [[9.832, 2.839, 0.12], [5.729, 3.324, 9.353], [5.449, 1.037, 0.154], [9.519, 5.766, 5.917], [7.878, 8.667, 5.869], [1.401, 7.984, 10.953], [6.58, 6.075, 10.259], [8.209, 1.55, 1.856], [4.16, 3.603, 1.405], [8.752, 9.632, 3.318], [0.174, 4.824, 3.744], [1.993, 0.57, 7.31], [4.083, 9.671, 10.695], [4.83, 7.039, 1.83], [1.04, 5.118, 10.341]], "B": [[1.345, 5.437, 5.922], [6.154, 2.171, 2.736], [4.062, 2.597, 7.06], [10.543, 7.54, 2.21], [7.989, 1.265, 9.81], [2.866, 5.897, 2.609], [8.405, 1.255, 7.283], [10.514, 7.16, 9.138], [1.677, 10.672, 4.77], [6.252, 8.457, 3.934], [3.232, 9.136, 8.08]], "O": [[0.286, 1.785, 0.654], [4.866, 2.851, 10.992], [8.82, 3.174, 1.504], [0.29, 8.205, 9.571], [2.518, 2.995, 1.465], [7.724, 9.202, 7.52], [1.967, 5.135, 3.238], [2.11, 6.418, 10.797], [6.699, 1.746, 9.901], [9.343, 8.224, 2.42], [0.515, 8.19, 1.478], [6.413, 1.251, 1.664], [4.525, 2.42, 8.358], [10.775, 5.876, 9.402], [3.1, 7.225, 2.737], [1.914, 4.086, 9.279], [6.35, 6.455, 0.98], [9.603, 3.293, 9.457], [9.07, 0.21, 2.607], [9.129, 9.653, 5.027], [3.98, 5.319, 1.86], [9.458, 7.493, 8.287], [5.746, 10.447, 10.349], [8.591, 0.848, 8.658], [4.072, 8.742, 9.091], [6.908, 7.585, 9.424], [7.274, 2.348, 3.469], [3.311, 10.494, 7.704], [4.981, 2.867, 2.802], [6.173, 8.74, 5.293], [0.213, 4.2, 0.618], [7.154, 3.667, 8.294], [8.433, 7.056, 5.637], [0.959, 0.901, 8.633], [8.735, 1.188, 10.994], [9.428, 1.886, 6.645], [10.619, 6.244, 2.673], [1.98, 9.356, 4.609], [8.134, 5.286, 10.081], [0.335, 3.138, 3.041], [2.768, 2.067, 6.783], [0.262, 6.349, 5.991], [1.858, 0.651, 3.843], [2.493, 8.259, 7.372], [8.732, 9.329, 10.031], [2.612, 5.693, 6.257], [7.026, 9.262, 3.136], [9.48, 4.694, 4.496], [0.99, 0.043, 5.962], [0.939, 4.204, 5.392], [9.193, 4.806, 7.36], [4.744, 3.176, 6.062], [2.24, 9.492, 10.864], [7.213, 1.081, 6.683], [4.596, 8.566, 0.994], [5.563, 7.381, 3.455], [5.324, 5.065, 9.602], [3.842, 0.357, 0.544]], "Si": [[0.917, 3.016, 1.548], [8.538, 4.369, 8.801], [8.188, 8.405, 8.852]], "Sr": [[2.602, 1.915, 10.088], [2.612, 9.817, 2.24], [0.281, 3.179, 7.662], [10.708, 10.627, 10.287], [7.191, 3.31, 5.833], [7.071, 8.952, 0.681], [2.898, 2.956, 4.409], [3.365, 6.105, 8.634], [8.283, 5.409, 2.373], [5.815, 10.719, 7.968], [3.604, 7.64, 5.187], [10.254, 1.366, 4.48], [0.167, 8.72, 6.502]]}}, "run_times": ["melt and quench on the learned potential PET-MAD-S 1.6 (with VASP's single points, to correct its pressure), 6 runs (98 to 102 atoms): 8,747 to 10,978 s each on 4 vCPUs (AMD EPYC).", "r²SCAN+rVV10 relaxation in VASP, 6 runs (98 to 102 atoms): 200 to 1,417 s each on 16 vCPUs (AMD EPYC, Intel Xeon).", "r²SCAN response to a field in VASP, 4 runs (98 to 102 atoms): 1,292 to 2,056 s each on 16 vCPUs (AMD EPYC, Intel Xeon).", "r²SCAN+rVV10 force constants in VASP, 4 runs (98 to 102 atoms): 477 to 745 s each on 16 vCPUs (AMD EPYC, Intel Xeon).", "r²SCAN+rVV10 elastic constants in VASP, 6 runs (98 to 102 atoms): 741 to 1,561 s each on 16 vCPUs (AMD EPYC).", "HSE06 levels in VASP, 4 runs (98 to 102 atoms): 181 to 203 s each on 16 vCPUs (AMD EPYC).", "r²SCAN optical spectrum in VASP, 4 runs (98 to 102 atoms): 531 to 898 s each on 16 vCPUs (AMD EPYC)."]}